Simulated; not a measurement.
{"formula": "Li3RhF6", "space_group": "R-3", "property": "band gap under pressure", "method": {"name": "r²SCAN, from cells of slightly less and more volume with the shape and atoms relaxed, at 0 K", "program": "dft", "known_error": "In our tests of r²SCAN on nine mostly stiff crystals without moments, the gap's dE/d ln V was on average 1.0 eV from the measured one and its dE/dP 7 meV per GPa, though a soft crystal's error per GPa can be many times that."}, "notes": ["The remaining notes are on the crystal's structure and ground state.", "In our tests on compounds of Rh, Ir, Pd, Pt or Au with oxygen or a halogen, the gap in r²SCAN was typically 30 to 50% narrower than HSE06's, which may itself be too wide."], "caution": "Some of these results are doubtful; see the notes after them.", "structure": {"cell": {"a": 8.499, "c": 10.069}, "sites": [["Li", "18f", 0.0389, 0.2652, 0.2102], ["Rh", "3a", 0, 0, 0], ["Rh", "3b", 0, 0, 0.5], ["F", "18f", 0.0191, 0.187, 0.8742], ["F", "18f", 0.0162, 0.2052, 0.3959]], "relaxed_in": "r²SCAN", "starting_structure": "a calculated one from the Alexandria database"}, "values": {"gap_slope_with_pressure_meV_per_GPa": 22.2, "gap_slope_with_log_volume_eV": -1.26, "least_direct_gap_slope_with_log_volume_eV": -0.96, "hydrostatic_bulk_modulus_GPa": 56.6}, "ground_state": {"method": "r²SCAN", "program": "dft", "energy_above_hull_meV_per_atom": 18, "band_gap_eV": 2.77, "magnetic_order": "none"}, "notes_on_the_results": {"notes": ["With 2% less and more volume (steps of 0.02 in ln V), and the shape and atoms relaxed, the pressure changes by +1.19 and −1.07 GPa, which is a bulk modulus of 56.6 GPa. Each 1% of volume changes a by 0.28% and c by 0.44%.", "The r²SCAN gap changes by +25 meV when squeezed and by −26 meV when stretched, so dE/d ln V is −1.26 eV and dE/dP is 22.2 meV per GPa.", "The least direct gap changes by +19 meV when squeezed and by −20 meV when stretched, so its dE/d ln V is −0.96 eV and its dE/dP is 17.0 meV per GPa.", "A slope of under 1 eV in the volume is within the method's error, so even its sign is unsure.", "The remaining notes are on the crystal's structure and ground state.", "The crystal lies 18 meV per atom above another structure of this formula, one built by analogy with a form of Li₃ScF₆, in space group P-3c1."]}, "run_times": {"this_property": ["r²SCAN relaxation in a fixed cell, 5 runs (20 atoms, 196 k-points): from 8 s (2 steps) to 15 s (3 steps) on 16 vCPUs (Intel Xeon), summing to 60 s.", "r²SCAN single point with band energies, 3 runs (20 atoms, 54 k-points, bands at 35 k-points): 17 to 18 s each on 4 vCPUs (Intel Xeon), summing to 52 s.", "Together these used 19 vCPU-minutes."]}}